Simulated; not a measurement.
{"title": "On bare CoO(100), one Co atom takes 2 acac", "sort": "removal by an acid", "process": "A model of a step in thermal atomic layer etching. Materials and reagents are varied systematically, so this pair needn't be a known or workable etch.", "surface": "bare CoO(100). The reacting atom is one of the top Co atoms, chosen for its low coordination. It starts with 5 O as neighbours.", "notation": "Each energy is that of its equation's right side less the left, so it's negative where energy is released. What isn't in square brackets is a gas. acac is acetylacetonate.", "series": [{"series": "On oxides, a metal atom takes 2 acac", "what_changes": "the surface", "here": "bare CoO(100)"}, {"series": "On the (100) face of a rock-salt oxide, a metal atom takes 2 acac", "what_changes": "the compound", "here": "CoO"}, {"series": "On bare CoO(100), one Co atom takes 2 of an anionic ligand", "what_changes": "the ligand", "here": "acac"}, {"series": "On bare CoO(100), one Co atom takes one acac after another", "what_changes": "their number", "here": 2}, {"series": "On oxides, a metal atom takes as many acac as its valence", "what_changes": "the surface", "here": "bare CoO(100)"}], "method": {"slab": "The slab was cut from the crystal, at r²SCAN+rVV10's lattice, as a stoichiometric and nonpolar one whose ending the learned potential PET-MAD chose. Both its sides were relaxed in r²SCAN+rVV10 before its lowest atoms were held. Its ions start in high spin, in an antiferromagnetic order. The searches for lower electronic states keep that order, and no Hubbard U is used. For this record DFT relaxed all but the 32 held atoms of the slab's 128 (Co₆₄O₆₄), in a periodic cell of 11.94 by 12.27 Å at 76° (1.42 nm²) that is 25 Å high.", "dft": "Plane-wave PAW DFT in our DFT code, with a cutoff of 570 eV (around which the plane waves fade out), the Γ point alone, Gaussian smearing of 0.02 eV and a dipole correction. Each gas is one molecule in a box, at the same cutoff. Structures were converged on r²SCAN+rVV10's own forces, to 0.03 eV/Å unless a doubt says otherwise, by our optimiser, in which a learned potential only chooses the next point. Each energy is then a single point with a search for lower electronic states, magnetic ones included. The values in HSE06-D3(BJ), rev-vdW-DF2 and RPBE are such single points on r²SCAN+rVV10's structures, and not those methods' own minima or saddles. RPBE has no dispersion term, so can put a state that dispersion binds, as it does a large adsorbed molecule, far too high.", "search": "Each changed surface was searched with the potential PET-MAD-S 1.6, learned from r²SCAN without spin, with D3(BJ) added, in 432 to 528 relaxations from random starts, short hot dynamics, ligands placed anew, hops of anions and hops of protons. That potential was shown Mg in place of Co, and Zn for the reacting atom. The lowest forms were then annealed and ranked again by a second learned potential, for further starts. Only forms in which every ligand is whole and bonded to the reacting atom, and no other metal atom has moved by over 1.6 Å, were counted. Those counts include a deeper search, from new starts and with more moves of anions, for the surface with 1 acac on its Co atom and 1 H on its O atoms, the surface with 2 acac on its Co atom and 2 H on its O atoms and the surface without its Co atom and with 2 H in its place. The vacancy was also searched without the limit on moves, which gained 0.1 eV at most. Molecules' shapes and spins were searched with the learned potential OrbMol-v2. DFT relaxed the lowest one or few of each, and its own lowest is given. A lower form may exist.", "crystal": "The bulk crystal is CoO in the space group Fm-3m, relaxed in r²SCAN+rVV10, with a 8×8×8 mesh of k-points. It starts as an antiferromagnet, and its largest moment in μB ends at 2.6 in HSE06-D3(BJ), 2.4 in RPBE, 2.4 in rev-vdW-DF2 and 2.5 in r²SCAN+rVV10."}, "known_errors": ["This sort missed our check against whether acetylacetone etches oxide powders continuously, a little or not at all, which tests only an order. Over 9 cases, the energy of an atom's whole removal from one flat face in r²SCAN+rVV10 put 7 of 20 like pairs (35%) in the measured order, where the mark was 75% and chance gives 50%. So these energies alone don't tell which oxides an acid etches. No other acid was tested. Split afterwards, 4 of 6 pairs of one valence were right, but only 3 of the other 14. The likely reason is that these energies lack the entropy of the gas that is used up, and so favour a metal that takes more ligands.", "A search with twice the effort and another seed led DFT to a form of one of the changed surfaces over 0.1 eV lower in 11 of 46 repeated cases (by up to 1.33 eV). Those repeats were made without any deeper search. On halides, slabs with 1.5 to 2.1 times the atoms changed 12 cases' energies by 0.076 eV on average (2.1% of their mean size), and by at most 0.22. VASP, on the same structures and where it found the same total moments, changed 26 cases' energies by 0.035 eV on average (1.3% of their mean size), and by at most 0.18. A finer k-mesh changed 24 cases' energies by 0.007 eV on average (0.2% of their mean size), and by at most 0.08.", "With two or more ligands on the atom, one search alone can miss a far lower form. ", "Molecules and crystals passed our check of the changes between like cases, against measured or tabulated enthalpies, which include the vibrations that these energies lack. r²SCAN+rVV10's mean errors, with their shares of the enthalpies' mean size, were 0.17 eV (5%) for 19 sublimations of halides, 0.10 eV (9%) for 13 gaseous dimers and adducts, 0.31 eV (33%) for 9 gas reactions that each exchange two to four F for Cl (half of it from InF₃ alone) and 0.33 eV (35%) for 4 reactions that form gaseous acetylacetonates. In the first two groups its values mostly lie above the enthalpies. On r²SCAN+rVV10's structures the four shares were 4, 8, 50 and 52% in HSE06-D3(BJ); 11, 10, 39 and 46% in rev-vdW-DF2; 43, 42, 41 and 53% in RPBE; 4, 5, 35 and 24% in ωB97M-V.", "Energies are electronic ones, extrapolated to no smearing, with no zero-point, thermal or entropy terms and no spin–orbit coupling. They hold for this slab and coverage, and the slab's size wasn't varied for this case.", "These are differences between minima. No barrier was calculated, nor any decomposition of the ligands, and each gas is the one written molecule, though some would condense or form larger ones."], "doubts": ["Some of these results are doubtful; see the notes after them."], "values": [{"quantity": "energy to take up the last ligand from its acid", "definition": "[the surface with 1 acac on its Co atom and 1 H on its O atoms] + Hacac → [the surface with 2 acac on its Co atom and 2 H on its O atoms]", "eV": {"r²SCAN+rVV10": -1.65, "HSE06-D3(BJ)": -1.35, "rev-vdW-DF2": -1.45, "RPBE": 0.22}, "agreement": "The 3 methods with dispersion agree on the sign, and span 0.30 eV, or 18% of r²SCAN+rVV10's value. RPBE, without dispersion, has the opposite sign to r²SCAN+rVV10."}, {"quantity": "energy for the atom to leave with its ligands", "definition": "[the surface with 2 acac on its Co atom and 2 H on its O atoms] → [the surface without its Co atom and with 2 H in its place] + Co(acac)₂", "eV": {"r²SCAN+rVV10": 2.69, "HSE06-D3(BJ)": 2.57, "rev-vdW-DF2": 1.85, "RPBE": -0.99}, "agreement": "The 3 methods with dispersion agree on the sign, and span 0.84 eV, or 31% of r²SCAN+rVV10's value. RPBE, without dispersion, has the opposite sign to r²SCAN+rVV10."}, {"quantity": "energy of the whole removal from this site", "definition": "[the starting surface] + 2 Hacac → [the surface without its Co atom and with 2 H in its place] + Co(acac)₂", "eV": {"r²SCAN+rVV10": -0.48, "HSE06-D3(BJ)": -0.17, "rev-vdW-DF2": -0.89, "RPBE": -0.74}, "agreement": "The 3 methods with dispersion agree on the sign, and span 0.72 eV, or 150% of r²SCAN+rVV10's value. RPBE, without dispersion, has the same sign as r²SCAN+rVV10."}, {"quantity": "energy of the whole removal from the bulk crystal", "definition": "[one Co atom's share of the bulk crystal] + 2 Hacac → Co(acac)₂ + H₂O", "eV": {"r²SCAN+rVV10": 0.18, "HSE06-D3(BJ)": 0.12, "rev-vdW-DF2": 0.1, "RPBE": -0.55}, "agreement": "The 3 methods with dispersion agree on the sign, and span 0.08 eV, or 44% of r²SCAN+rVV10's value. RPBE, without dispersion, has the opposite sign to r²SCAN+rVV10."}], "notes": ["With 2 acac, a form with a ligand on a neighbouring atom may lie lower.", "For Co(acac)₂, a form whose total moment is 2 μB smaller lies only 0.16 eV higher in r²SCAN+rVV10. The other methods didn't calculate it.", "In rev-vdW-DF2 a slab has next to no gap where r²SCAN+rVV10 gives it one, so those values are less sure.", "HSE06-D3(BJ)'s values are less sure, since the program warned of the starting surface, the surface with 1 acac on its Co atom and 1 H on its O atoms, the surface with 2 acac on its Co atom and 2 H on its O atoms and the surface without its Co atom and with 2 H in its place (dispersion reference change).", "D3's coefficients for Co switch near these structures, by a step of about 0.08 eV for each such atom, so HSE06-D3(BJ)'s values, and any that build on them, are less sure."], "states": {"about": "All of these are r²SCAN+rVV10's, unless a key names another method. An atom's number is its place in the cell, and a bonded neighbour is any atom within about 1.3 times the sum of the covalent radii. Atoms' moments are Hirshfeld's. A slab's gap and edges are those of the whole thin slab at its k-points, surface states and underside included, so they aren't the material's own. Where a molecule has no bound empty level, its LUMO is a state of its box. The dipole is the whole cell's, and is positive where its positive end is on top. Numbers differ from state to state. Positions are those of the reacting atom, its ligands and their bonded neighbours, or of the atoms around a vacancy, with the vacuum along +z.", "each": [{"state": "the starting surface", "formula": "Co₆₄O₆₄", "bonded_neighbours_Å": {"Co55": "O103 2.09, O106 2.09, O81 2.10, O108 2.12, O105 2.12"}, "bonds_that_tie_it_to_the_surface_Å": {"Co55": [2.09, 2.09, 2.1, 2.12, 2.12]}, "bader_charges_e": {"Co55": 1.3}, "moments_muB": {"cell": 0.0, "Co55": 2.58, "sizes on the other Co": "2.53 to 2.58"}, "gap_eV": {"r²SCAN+rVV10": 1.05, "HSE06-D3(BJ)": 3.11}, "band_edges_from_the_vacuum_eV": {"r²SCAN+rVV10": {"highest_filled": -4.02, "lowest_empty": -2.96}, "HSE06-D3(BJ)": {"highest_filled": -5.07, "lowest_empty": -1.96}}, "dipole_e_Å": -0.01, "positions_Å": "Co55 2.99 6.04 12.30; O81 2.99 5.98 10.21; O103 1.49 7.51 12.33; O105 1.49 4.53 12.33; O106 4.48 7.51 12.33; O108 4.48 4.53 12.33"}, {"state": "the surface with 1 acac on its Co atom and 1 H on its O atoms", "formula": "Co₆₄C₅H₈O₆₆", "other_starts_relaxed_by_dft_lie_higher_by_eV": [0.0, 0.19, 0.3], "bonded_neighbours_Å": {"Co55": "O135 1.97, O81 2.10, O103 2.10, O106 2.14, O105 2.18", "H143": "O108 0.98"}, "bonds_that_tie_it_to_the_surface_Å": {"Co55": [2.1, 2.1, 2.14, 2.18]}, "ligands'_bonds_to_metal_atoms_Å": ["acac: O129–Co62 1.98, O135–Co55 1.97"], "rise_from_its_starting_place_Å": 0.1, "bader_charges_e": {"Co55": 1.35, "O129": -1.25, "O135": -1.25, "sum over the ligands": -0.75}, "moments_muB": {"cell": 0.0, "Co55": 2.56, "sizes on the other Co": "2.53 to 2.58"}, "gap_eV": {"r²SCAN+rVV10": 1.05, "HSE06-D3(BJ)": 3.14}, "dipole_e_Å": 0.1}, {"state": "the surface with 2 acac on its Co atom and 2 H on its O atoms", "formula": "Co₆₄C₁₀H₁₆O₆₈", "other_starts_relaxed_by_dft_lie_higher_by_eV": [0.0, 0.09, 0.19], "bonded_neighbours_Å": {"Co55": "O129 1.93, O108 1.95, O144 2.03, O105 2.08", "H143": "O103 0.98", "H158": "O106 0.97"}, "bonds_that_tie_it_to_the_surface_Å": {"Co55": [1.95, 2.08]}, "ligands'_bonds_to_metal_atoms_Å": ["acac: O129–Co55 1.93, O135–Co56 1.96", "acac: O144–Co55 2.03, O150–Co55 2.31, O150–Co60 2.24"], "rise_from_its_starting_place_Å": 1.17, "bader_charges_e": {"Co55": 1.34, "O129": -1.25, "O135": -1.24, "O144": -1.25, "O150": -1.24, "sum over the ligands": -1.53}, "moments_muB": {"cell": 0.0, "Co55": 2.57, "sizes on the other Co": "2.49 to 2.58"}, "gap_eV": {"r²SCAN+rVV10": 0.92, "HSE06-D3(BJ)": 2.7}, "band_edges_from_the_vacuum_eV": {"r²SCAN+rVV10": {"highest_filled": -3.31, "lowest_empty": -2.39}, "HSE06-D3(BJ)": {"highest_filled": -4.35, "lowest_empty": -1.65}}, "dipole_e_Å": 0.55, "positions_Å": "Co55 3.19 5.01 13.48; Co56 3.00 9.27 12.37; O103 1.24 7.59 12.38; O105 1.47 4.46 12.46; O106 4.67 7.63 12.53; O108 4.53 4.36 12.21; O129 2.63 6.58 14.44; C130 1.88 6.81 15.46; C131 1.32 5.61 16.17; C132 1.57 8.10 15.86; C133 2.12 9.25 15.26; C134 1.73 10.62 15.76; O135 2.97 9.22 14.33; H136 0.74 5.88 17.05; H137 2.15 4.95 16.46; H138 0.70 5.04 15.48; H139 0.90 8.23 16.70; H140 2.62 11.17 16.04; H141 1.03 10.58 16.60; H142 1.26 11.16 14.92; H143 1.82 7.35 13.13; O144 3.33 3.25 14.49; C145 4.40 2.66 14.86; C146 4.24 1.24 15.32; C147 5.68 3.23 14.91; C148 6.01 4.61 14.85; C149 7.37 5.03 15.33; O150 5.23 5.53 14.44; H151 4.07 1.24 16.40; H152 5.12 0.64 15.11; H153 3.36 0.79 14.84; H154 6.46 2.59 15.30; H155 7.66 5.97 14.86; H156 8.13 4.27 15.13; H157 7.32 5.19 16.41; H158 4.26 7.51 13.40"}, {"state": "Hacac", "formula": "C₅H₈O₂", "bonded_neighbours_Å": {"H1": "O8 1.03"}, "bader_charges_e": {"H1": 0.65, "O8": -1.2}}, {"state": "the surface without its Co atom and with 2 H in its place", "formula": "Co₆₃H₂O₆₄", "other_starts_relaxed_by_dft_lie_higher_by_eV": [0.19], "bonded_neighbours_Å": {"H128": "O105 0.97", "H129": "O104 0.97", "O105": "H128 0.97, Co59 2.07, Co49 2.09, Co25 2.14", "O80": "Co27 2.03, Co23 2.03, Co25 2.05, Co47 2.07, Co14 2.07", "O104": "H129 0.97, Co61 2.03, Co54 2.04, Co27 2.22", "O102": "Co52 2.01, Co55 2.03, Co50 2.05, Co14 2.11", "O107": "Co60 1.94, Co61 2.02, Co59 2.02, Co47 2.08", "Co55": "O102 2.03, O78 2.03, O99 2.03, O96 2.07", "Co61": "O111 2.00, O107 2.02, O104 2.03, O84 2.10", "Co50": "O103 2.00, O73 2.02, O98 2.05, O102 2.05"}, "moments_muB": {"cell": -3.0, "sizes on the other Co": "2.52 to 2.58"}, "gap_eV": {"r²SCAN+rVV10": 1.03, "HSE06-D3(BJ)": 3.08}, "dipole_e_Å": 0.06, "positions_Å": "Co50 -0.12 6.24 12.24; Co55 2.77 9.10 12.23; Co61 3.20 2.97 12.32; O80 2.99 5.97 10.12; O102 1.33 7.68 12.38; O104 1.61 4.23 12.49; O105 4.66 7.39 12.37; O107 4.70 4.32 12.35; H128 3.91 7.10 12.92; H129 1.80 4.95 13.10"}, {"state": "Co(acac)₂", "formula": "CoC₁₀H₁₄O₄", "other_starts_relaxed_by_dft_lie_higher_by_eV": [0.16], "bonded_neighbours_Å": {"Co1": "O16 1.91, O22 1.91, O2 1.91, O8 1.91"}, "bader_charges_e": {"Co1": 1.4, "O2": -1.22, "O8": -1.22, "O16": -1.22, "O22": -1.22}, "moments_muB": {"molecule": 3.0, "Co1": 2.63}, "homo_lumo_gap_eV": {"r²SCAN+rVV10": 2.22, "HSE06-D3(BJ)": 4.46}, "positions_Å": "Co1 9.95 10.79 11.21; O2 8.37 11.64 11.88; C3 8.34 12.24 13.01; C4 7.01 12.84 13.36; C5 9.41 12.37 13.90; C6 10.71 11.86 13.71; C7 11.75 12.09 14.76; O8 11.10 11.20 12.69; H9 7.02 13.34 14.32; H10 6.25 12.05 13.37; H11 6.72 13.55 12.58; H12 9.23 12.90 14.81; H13 11.37 12.65 15.61; H14 12.60 12.61 14.32; H15 12.12 11.12 15.11; O16 9.78 8.93 10.79; C17 10.05 8.46 9.63; C18 9.86 6.98 9.49; C19 10.50 9.21 8.53; C20 10.72 10.59 8.51; C21 11.20 11.24 7.24; O22 10.56 11.38 9.50; H23 10.10 6.62 8.49; H24 8.82 6.73 9.73; H25 10.49 6.46 10.22; H26 10.68 8.66 7.62; H27 12.15 11.74 7.44; H28 10.49 12.01 6.95; H29 11.33 10.53 6.43"}, {"state": "H₂O", "formula": "H₂O", "bonded_neighbours_Å": {"H1": "O2 0.96"}, "bader_charges_e": {"H1": 0.57, "O2": -1.14}}]}, "notes_on_the_results": {"doubts": ["The relaxation of the surface without its Co atom and with 2 H in its place ran out of steps, with a largest force of 0.04 eV/Å."]}, "run_times": ["r²SCAN+rVV10 relaxation in our DFT code, with the learned potential PET-MAD choosing the steps, 19 runs (128 to 158 atoms): 1,036 to 5,353 s each on 16 vCPUs (AMD EPYC).", "r²SCAN+rVV10 single point in our DFT code, with a search for lower electronic states, 13 runs (128 to 158 atoms): 737 to 3,010 s each on 16 vCPUs (AMD EPYC, Intel Xeon).", "search for low forms with the learned potential PET-MAD and D3(BJ), 8 runs (129 to 158 atoms): 1,046 to 5,705 s each on 16 vCPUs (AMD EPYC, Intel Xeon).", "search for low forms with the learned potential PET-MAD and D3(BJ) (128 atoms): 2,340 s on 32 vCPUs (AMD EPYC).", "rev-vdW-DF2 single point in our DFT code, with a search for lower electronic states, 5 runs (128 to 158 atoms): 273 to 377 s each on 16 vCPUs (AMD EPYC).", "RPBE single point in our DFT code, with a search for lower electronic states, 5 runs (128 to 158 atoms): 572 to 1,137 s each on 16 vCPUs (AMD EPYC).", "HSE06-D3(BJ) single point in our DFT code, with a search for lower electronic states, 2 runs (128 to 158 atoms): 78 to 135 s each on one H200.", "anneals by molecular dynamics, and relaxations with a learned potential, and not DFT, 4 runs (129 to 158 atoms): 116 to 210 s each on one shared H100.", "HSE06-D3(BJ) single point in our DFT code, with a search for lower electronic states (143 atoms): 103 s on one H100.", "search for a molecule's low forms with the learned potential OrbMol-v2, 3 runs (3 to 29 atoms): 8 to 918 s each on 8 vCPUs (AMD EPYC).", "r²SCAN+rVV10 relaxation of a molecule in our DFT code, with the learned potential OrbMol-v2 choosing the steps, 4 runs (3 to 29 atoms): 14 to 1,839 s each on 16 vCPUs (AMD EPYC).", "r²SCAN+rVV10 single point of a molecule in our DFT code, with a search for lower electronic states, 2 runs (3 to 15 atoms): 32 to 48 s each on 8 vCPUs (AMD EPYC).", "rev-vdW-DF2 single point of a molecule in our DFT code, with a search for lower electronic states, 2 runs (3 to 15 atoms): 18 to 30 s each on 8 vCPUs (AMD EPYC).", "RPBE single point of a molecule in our DFT code, with a search for lower electronic states, 2 runs (3 to 15 atoms): 11 to 18 s each on 8 vCPUs (AMD EPYC).", "HSE06-D3(BJ) single point of a molecule in our DFT code, with a search for lower electronic states, 2 runs (15 to 29 atoms): 13 to 18 s each on one H200.", "ωB97M-V single point of a molecule in our DFT code, with a search for lower electronic states, 2 runs (15 to 29 atoms): 21 to 51 s each on one H200.", "HSE06-D3(BJ) single point in our DFT code, with a search for lower electronic states, 2 runs (129 atoms): 5,246 to 6,693 s each on 16 vCPUs (AMD EPYC).", "r²SCAN+rVV10 single point of a molecule in our DFT code, with a search for lower electronic states, 2 runs (29 atoms): 130 to 264 s each on 16 vCPUs (AMD EPYC).", "rev-vdW-DF2 single point of a molecule in our DFT code, with a search for lower electronic states (29 atoms): 48 s on 16 vCPUs (AMD EPYC).", "RPBE single point of a molecule in our DFT code, with a search for lower electronic states (29 atoms): 35 s on 16 vCPUs (AMD EPYC).", "HSE06-D3(BJ) single point of a molecule in our DFT code, with a search for lower electronic states (3 atoms): 20 s on 8 vCPUs (AMD EPYC).", "ωB97M-V single point of a molecule in our DFT code, with a search for lower electronic states (3 atoms): 66 s on 8 vCPUs (AMD EPYC).", "r²SCAN+rVV10 single point of the bulk crystal in our DFT code, with a search for lower electronic states (4 atoms): 20 s on 16 vCPUs (AMD EPYC).", "rev-vdW-DF2 single point of the bulk crystal in our DFT code, with a search for lower electronic states (4 atoms): 9 s on 16 vCPUs (AMD EPYC).", "RPBE single point of the bulk crystal in our DFT code, with a search for lower electronic states (4 atoms): 10 s on 16 vCPUs (AMD EPYC).", "HSE06-D3(BJ) single point of the bulk crystal in our DFT code, with a search for lower electronic states (4 atoms): 21 s on one H200."]}